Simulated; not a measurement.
{"formula": "CaZrO3", "space_group": "R-3c", "property": "surface energy and band edges", "of": {"face": "(1 0 -1 1)", "termination": "half a plane of CaO, with O at 0.45 Å beneath it as cut"}, "method": {"name": "r²SCAN on a slab, with HSE06 for the band edges that are marked so", "program": "dft", "known_error": "In our tests on ten faces, ionisation energies were on average 0.4 eV off in HSE06 and 0.8 in r²SCAN, and up to 1.1 and 1.7 too low (MgO), and seven faces' affinities 0.3 and 0.4 eV off on average, and up to 0.9 and 1.2; the surface energy is untested."}, "notes": ["The band edges are the crystal's own, and leave out the face's states in the gap.", "The cut leaves half of one plane on each side, and a face that ends in a whole plane can have very different values.", "The cut breaks 17.7 Ca–O (2.30 to 2.91 Å) and 10.6 Zr–O (2.09 Å) bonds per nm², for the two new faces together.", "The slab is bare and stoichiometric. A learned potential (PET-OMat) chose its cut and starting positions, from which r²SCAN relaxed it, with its middle held. A reconstruction may have been missed.", "The remaining notes are on the crystal's structure and ground state.", "The gap in r²SCAN is typically 20 to 30% too narrow, by our tests."], "caution": "Some of these results are doubtful; see the notes after them.", "values": {"surface_energy_J_per_m2": null, "ionisation_energy_eV": 6.02, "electron_affinity_eV": 1.55, "ionisation_energy_hse06_eV": 6.72, "electron_affinity_hse06_eV": 1.21, "gap_at_face_eV": 4.27, "filled_surface_states_above_valence_top_eV": 0.2, "tensile_surface_stress_averaged_over_directions_N_per_m": -0.5, "outer_atoms_move_out_from_slab_middle_A": {"Ca": -0.12, "O": -0.39}}, "structure": {"cell": {"a": 5.706, "c": 13.996}, "sites": [["Ca", "6a", 0, 0, 0.25], ["Zr", "6b", 0, 0, 0], ["O", "18e", 0.4031, 0, 0.25]], "relaxed_in": "r²SCAN", "starting_structure": "a calculated one from the Open Quantum Materials Database", "slab": {"atoms": 100, "thickness_A": 23.3, "surface_cell": {"a": 5.71, "b": 9.9, "gamma": 90.0}}}, "ground_state": {"method": "r²SCAN", "program": "dft", "energy_above_hull_meV_per_atom": 35, "magnetic_order": "none"}, "notes_on_the_results": {"notes": ["Relaxed in a learned potential, the crystal would itself distort in this face's cell. That may have lowered the surface energy by up to 0.16 J/m², so it isn't given as a value. The slab's free planes may have distorted too, so its other values are less sure.", "Relaxing forms new Ca–O bonds of 2.23 Å in place of severed ones.", "It moves O atoms by up to 1.0 Å, so the values are of a face that has rearranged, and may no longer end as it was cut.", "The surface stress isn't converged with thickness: a thinner slab gives 0.0 N/m.", "Another cut of this face gives 1.6 J/m², as the mean of its two sides.", "The remaining notes are on the crystal's structure and ground state.", "The crystal lies 35 meV per atom above another structure of this formula, a measured one (COD 1532747) in space group Pnma."]}, "run_times": {"this_property": ["The learned potential PET-OMat, first guess at the structure, which DFT may not use (10 atoms): 15 s on 4 vCPUs (Intel Xeon).", "The learned potential PET-OMat, screening and relaxations of candidate slabs, 3 runs (at most 128 atoms): from 47 s (1 face) to 10 min (14 faces) on 16 vCPUs (AMD EPYC), summing to 13 min.", "r²SCAN single point, 10 runs (cell with vacuum): from 18 s (40 atoms, 12 k-points) to 94 s (100 atoms, 12 k-points) on 16 vCPUs (Intel Xeon), summing to 7.5 min.", "r²SCAN single point, 7 runs: from 7 s (10 atoms, 96 k-points) to 50 s (30 atoms, 16 k-points, cell with vacuum) on 4 vCPUs (Intel Xeon), summing to 2.9 min.", "r²SCAN relaxation in a fixed cell, 8 runs (cell with vacuum): from 13 s (30 atoms, 9 k-points, 6 steps) to 2.4 min (100 atoms, 6 k-points, 9 steps) on 16 vCPUs (Intel Xeon), summing to 5.5 min.", "r²SCAN single point with band energies, 4 runs (cell with vacuum): from 74 s (60 atoms, 12 k-points, bands at 22 k-points) to 3.3 min (50 atoms, 16 k-points, bands at 28 k-points) on 16 vCPUs (Intel Xeon), summing to 7.6 min.", "r²SCAN single point with band energies, 2 runs (10 atoms, bands at 1 k-point): 6 s (4×4×4 k-mesh) and 7 s (50 k-points) on 4 vCPUs (Intel Xeon).", "HSE06 single point with band energies (10 atoms, 50 k-points, bands at 1 k-point): 8 s on 16 vCPUs (Intel Xeon).", "HSE06 single point, 3 runs (cell with vacuum): from 31 s (30 atoms, 9 k-points) to 4.3 min (60 atoms, 6 k-points) on 16 vCPUs (Intel Xeon), summing to 5.9 min.", "Together these used 11 vCPU-hours.", "These runs were for 4 cuts of its faces together."]}}